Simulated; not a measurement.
{"formula": "RbNaSnF6", "space_group": "Pbcn", "property": "spin–orbit splittings at the band edges", "method": {"name": "r²SCAN with spin–orbit coupling", "program": "dft", "known_error": "In our tests on 11 semiconductors with no atom heavier than tellurium, r²SCAN's split-off energies were typically 5% under the measured ones (in Carrier and Wei, arXiv:cond-mat/0403409), while its gaps are usually too narrow, and its spin splittings have had only one test against measurement (Sakano et al., arXiv:1205.3005)."}, "notes": ["The bands, and so the gap, were made self-consistent with spin–orbit coupling, with no atom moved.", "The crystal has an inversion, which with time reversal keeps every level twofold, so no band's spins are split.", "The remaining notes are on the crystal's structure and ground state.", "The gap of a halide in r²SCAN is typically 25 to 35% too narrow, by our tests."], "values": {"r²SCAN_gap_without_the_coupling_eV": 6.33, "r²SCAN_gap_with_the_coupling_eV": 6.34, "valence_top_at": "Γ", "conduction_bottom_at": "Γ", "valence_spin_splitting_meV": 0, "valence_spin_splitting_coefficient_α_eV_Å": 0, "conduction_spin_splitting_meV": 0, "conduction_spin_splitting_coefficient_α_eV_Å": 0}, "structure": {"cell": {"a": 8.118, "b": 13.113, "c": 10.872}, "sites": [["Rb", "4c", 0, 0.069, 0.25], ["Rb", "4c", 0, 0.6297, 0.25], ["Na", "8d", 0.2455, 0.358, 0.0755], ["Sn", "8d", 0.2508, 0.3632, 0.4276], ["F", "8d", 0.0195, 0.3837, 0.4751], ["F", "8d", 0.0177, 0.1621, 0.8821], ["F", "8d", 0.1852, 0.0002, 0.4833], ["F", "8d", 0.2073, 0.2204, 0.3782], ["F", "8d", 0.2088, 0.424, 0.2639], ["F", "8d", 0.2122, 0.1868, 0.0982]], "relaxed_in": "r²SCAN", "starting_structure": "a measured one from the Crystallography Open Database"}, "ground_state": {"method": "r²SCAN", "program": "dft", "energy_above_hull_meV_per_atom": 1, "magnetic_order": "none"}, "notes_on_the_results": {"notes": ["Without the coupling, neither edge is a threefold level that lies clear of the other bands, so no split-off energy is given."]}, "run_times": {"this_property": ["r²SCAN+SOC single point with band energies (72 atoms, 12 k-points, with a search for the band edges over many further k-points): 3.0 min on 16 vCPUs (Intel Xeon)."]}}